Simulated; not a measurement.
{"formula": "LiPb2BiSe4", "space_group": "P2/m", "property": "effective masses", "method": {"name": "r²SCAN+rVV10 without spin–orbit coupling or phonons, as the bare bands' conductivity masses, averaged over each edge's carriers at 300 K", "program": "The DFT code and BoltzTraP2 26.3.1", "known_error": "In our tests on two lead chalcogenides, of whose gaps spin–orbit coupling takes much, masses without it were about four times the measured ones or more."}, "notes": ["A carrier's mass is the harmonic mean over directions.", "The distance to the next band is the least at one k-point, among the states within 0.1 eV of the edge.", "Coordinates of k are in the reciprocal axes of the conventional cell.", "The remaining notes are on the crystal's structure and ground state.", "Without spin–orbit coupling, the gap in r²SCAN+rVV10 of a compound of Pb, Bi or Po can be far wider than the real one, as it is in PbTe and Bi₂Te₃.", "With spin–orbit coupling a gap in r²SCAN+rVV10 is usually too narrow, so it needn't be nearer the real one than the gap without."], "caution": "Some of these results are doubtful; see the notes after them.", "structure": {"cell": {"a": 7.24, "b": 4.232, "c": 7.29, "beta": 108.73}, "sites": [["Li", "1a", 0, 0, 0], ["Pb", "1f", 0, 0.5, 0.5], ["Pb", "1g", 0.5, 0, 0.5], ["Bi", "1e", 0.5, 0.5, 0], ["Se", "2m", 0.2457, 0, 0.7699], ["Se", "2n", 0.2402, 0.5, 0.2331]], "relaxed_in": "r²SCAN+rVV10", "starting_structure": "a calculated one from the Alexandria database"}, "values": {"electron_mass_mₑ": 0.13, "electron_masses_by_direction_mₑ": {"at 2° from [101]": 0.095, "along b": 0.1, "at 3° from [10−1]": 0.41}, "electron_density_of_states_mass_mₑ": 0.14, "effective_density_of_conduction_states_at_300_K_per_cm3": 1.4e+18, "conduction_bottom_at": "Γ", "distance_to_the_next_conduction_band_eV": 0.54, "hole_mass_mₑ": 0.58, "hole_masses_by_direction_mₑ": {"at 13° from the normal to the ab plane": 0.38, "along b": 0.8, "at 13° from a": 0.81}, "hole_density_of_states_mass_mₑ": 1.3, "effective_density_of_valence_states_at_300_K_per_cm3": 3.9e+19, "valence_top_at": "near k = (0.11, 0, 0.45)", "distance_to_the_next_valence_band_eV": 0.76}, "ground_state": {"method": "r²SCAN+rVV10", "program": "dft", "energy_above_hull_meV_per_atom": 29, "magnetic_order": "none"}, "notes_on_the_results": {"notes": ["Spin–orbit coupling, which is left out, takes much of HSE06's gap, so the real masses may be far from these, and even several times lighter.", "The valence band comes within 0.02 eV of its top at Γ too.", "Spin–orbit coupling may invert these bands, which would make these masses false."]}, "run_times": {"this_property": ["r²SCAN+rVV10 single point with band energies, 5 runs (8 atoms, 120 k-points): from 11 s (bands at 260 k-points) to 23 s (bands at 320 k-points) on 16 vCPUs, summing to 78 s.", "r²SCAN+rVV10 single point with band energies (8 atoms, 120 k-points, bands at 1 k-point): 13 s on 4 vCPUs (Intel Xeon).", "BoltzTraP2, band interpolation and Boltzmann transport (8 atoms, 3 bands, 597 irreducible k-points): 5 s on 4 vCPUs (Intel Xeon).", "Together these used 22 vCPU-minutes."]}}